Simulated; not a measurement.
{"material": "amorphous SiO₂/largely crystalline HfO₂ with an oxide layer of 75% La and 25% Sn", "family": "dipole layers between amorphous silica and largely crystalline hafnia", "design": {"dopant": "Sn", "codopant": "La", "share": 75}, "added_cations_1e14_per_cm2": {"La": 5.44, "Sn": 1.81}, "method": "Learned potentials made this structure. NEP89 quenched the two films, and PET-MAD relaxed them, and then, with every mass set to 25 u, melted the middle of the stack at 5000 K, held it at 3200 K for 4.5 ps, cooled it to 1400 K in 9 ps and then to 100 K, and relaxed it. r²SCAN at 500 eV (PAW, Γ point, dipole correction) then relaxed it for up to 12 steps, towards 0.12 eV/Å. Atoms tagged 0 stayed where the potentials put them, and those tagged 2 moved as one body. The undoped stacks' and crystalline oxides' values were calculated beforehand in the DFT code, with the same PAW files. A threshold shift is the vacuum step of a blank, which is the same stack with a layer of HfO₂, less this stack's.", "check_against_measurements": "This method missed its check: for six elements, differences between mean shifts were 0.32 V off, where 0.25 was allowed and predicting no change gives 0.44. That supports a large change's direction, and not its size. The other quantities are unchecked. No measured shift was compared for Sn.", "limits": "There is no silicon channel, gate metal or fixed charge, and the layer was put at the interface by hand. The potentials have no explicit long-range electrostatics. PET-MAD's energies favour large dipoles more than r²SCAN's do, so it probably exaggerates differences between layers. The slab's free faces can set its gap. The melt's height is fixed by an assumed volume for each oxide, which the added thickness mostly repeats.", "note": "This is one small glass. Its step scatters from glass to glass by 0.6 to 1.2 V, depending on the layer, so only the mean of many is a prediction. A state's shares are as the DFT code divides it among the atoms, and another division would give other shares.", "zero_of_the_shifts": "The blank only adds HfO₂ to HfO₂, which should shift nothing, yet its vacuum step lies 0.26 ± 0.05 V from that of the stack with no layer, for an unknown cause. So the zero of these shifts is unsure by about that much, and those from the blank were mostly more negative than the measured ones.", "threshold_shift_of_all_cells_V": {"mean": -0.511, "standard_error": 0.065, "cells": 123, "mean_from_the_stack_with_no_layer": -0.237}, "r2SCAN": {"vacuum_step_hafnia_less_silica_eV": -1.232, "slab_gap_eV": 3.812, "highest_filled_state_shares": {"O": 0.95, "Si": 0.01, "Hf": 0.03, "La": 0.02, "Sn": 0.0}, "lowest_empty_state_shares": {"O": 0.6, "Si": 0.05, "Hf": 0.03, "La": 0.08, "Sn": 0.25}, "threshold_shift_V": -0.156, "largest_force_left_eV_per_angstrom": 0.09, "dopants": {"La": {"effective_coordination_number": 4.49, "oxygen_bond_angstrom": 2.383, "share_of_its_oxygens_on_Si": 0.52, "share_of_its_oxygens_on_Hf": 0.52}, "Sn": {"effective_coordination_number": 5.17, "oxygen_bond_angstrom": 2.039, "share_of_its_oxygens_on_Si": 0.45, "share_of_its_oxygens_on_Hf": 0.45}}, "Si_O_Si_bridges": 39, "oxygens_on_one_Si": 18, "O_O_bonds": 0}, "structure_from_the_learned_potentials": {"cell_angstrom": [10.5, 10.5, 29.0], "elements": "O O O Si O O Si Si O O O O O O Si O O Si Si O O O Si O O Si Si Si Si O O O Si Si O O O O O O O O O Si O Si O O O O O O Si Si Si O Si O Si O Si O O Si O Si Si O O O O O O O Hf O O O Hf O O O Hf O O O O Hf Hf Hf O Hf Hf Hf O Hf Hf O Hf O Hf Hf O O O Hf Hf O O O O O Hf O O O Hf O O O Hf Hf O Hf O Hf Hf O O O O O O O O O Hf O O O O O O O La O O O La O La O O La Sn O O O O O La La O Sn O", "tags": "001010111011001110000110000011110101011110001100110011000111111100001100212122211211121222112121112111212212211112122212222121111112221122221212111111111111111111111", "positions_angstrom": [[1.993, 1.491, 8.628], [4.124, 2.274, 7.231], [2.931, 7.041, 11.486], [9.264, 4.665, 5.707], [8.708, 8.735, 9.58], [5.684, 2.677, 5.2], [4.874, 8.945, 8.961], [3.731, 1.384, 14.838], [8.295, 0.667, 10.218], [8.797, 4.752, 7.262], [8.542, 6.839, 14.551], [0.538, 5.651, 9.269], [2.145, 7.383, 7.691], [10.11, 0.345, 8.384], [4.434, 3.732, 10.807], [9.44, 5.529, 11.36], [3.639, 3.373, 9.466], [0.971, 0.713, 7.621], [4.201, 2.12, 5.626], [4.209, 0.537, 5.263], [8.827, 8.846, 5.717], [10.34, 7.91, 16.482], [8.738, 10.246, 8.939], [0.707, 1.694, 6.338], [6.186, 9.282, 5.696], [2.077, 8.446, 6.459], [9.853, 7.606, 6.026], [4.667, 9.713, 6.084], [2.218, 9.26, 13.82], [2.339, 9.441, 12.175], [4.883, 1.314, 13.709], [5.731, 2.776, 11.121], [0.854, 7.152, 8.656], [8.668, 1.621, 14.396], [7.365, 2.613, 7.331], [4.948, 5.298, 10.605], [4.688, 10.034, 7.673], [5.212, 7.313, 8.709], [5.124, 4.062, 16.677], [1.086, 8.159, 9.968], [10.225, 0.283, 12.08], [10.065, 7.369, 7.653], [2.804, 2.816, 5.053], [7.881, 3.848, 8.248], [3.52, 9.107, 9.82], [8.686, 0.216, 11.746], [1.689, 9.894, 7.063], [1.978, 3.761, 7.329], [0.549, 3.481, 10.934], [6.663, 4.907, 8.717], [3.549, 8.567, 5.783], [7.71, 10.076, 7.72], [0.265, 4.959, 18.293], [10.122, 4.609, 10.232], [2.926, 2.761, 8.198], [8.186, 3.61, 5.034], [1.425, 3.113, 5.944], [6.116, 9.38, 9.938], [7.378, 8.527, 10.509], [7.95, 9.185, 11.928], [5.952, 6.096, 9.587], [7.927, 1.209, 12.858], [3.143, 8.135, 14.615], [2.478, 8.418, 10.859], [9.304, 6.249, 5.29], [7.235, 2.443, 5.708], [7.643, 9.903, 6.109], [7.726, 0.898, 5.418], [8.917, 3.686, 9.484], [8.6, 0.455, 15.501], [0.268, 4.088, 5.374], [0.856, 7.983, 5.475], [8.336, 4.88, 23.914], [4.196, 8.244, 20.28], [1.792, 3.127, 23.538], [7.528, 2.802, 14.604], [8.334, 1.381, 23.909], [0.32, 10.129, 22.152], [9.707, 8.378, 22.439], [4.46, 2.604, 19.179], [2.426, 7.501, 17.434], [0.318, 3.13, 22.15], [3.077, 6.57, 19.578], [9.968, 6.376, 18.513], [7.497, 7.534, 18.044], [3.043, 10.135, 21.954], [0.993, 5.096, 16.801], [1.793, 10.128, 23.54], [1.793, 6.627, 23.533], [7.043, 6.628, 23.541], [4.43, 10.455, 19.145], [5.35, 4.444, 18.644], [4.459, 8.38, 22.436], [8.381, 10.027, 19.82], [3.087, 8.38, 23.906], [8.296, 6.697, 19.786], [8.372, 3.313, 19.751], [1.72, 8.12, 19.884], [7.04, 3.128, 23.538], [6.856, 2.728, 18.476], [5.709, 8.599, 18.894], [2.591, 3.212, 19.699], [0.644, 1.379, 23.966], [5.306, 9.099, 16.938], [3.087, 4.878, 23.904], [9.706, 1.378, 22.438], [1.323, 6.913, 15.548], [5.896, 8.382, 23.966], [5.569, 3.127, 22.148], [1.522, 10.115, 18.123], [9.142, 1.423, 20.182], [10.164, 2.207, 14.354], [2.629, 10.02, 19.836], [3.045, 6.63, 21.95], [9.348, 4.917, 20.435], [5.571, 6.63, 22.151], [4.454, 1.378, 22.438], [0.646, 4.881, 23.964], [7.078, 8.425, 20.345], [8.294, 10.129, 21.955], [7.042, 10.128, 23.538], [9.705, 4.879, 22.439], [8.337, 8.378, 23.912], [5.44, 1.251, 17.992], [0.646, 8.376, 23.964], [0.369, 8.403, 18.346], [3.007, 4.004, 16.483], [7.055, 5.068, 19.519], [4.886, 6.716, 18.338], [1.337, 4.908, 19.564], [9.62, 8.4, 20.199], [8.293, 6.628, 21.956], [0.321, 6.628, 22.144], [5.895, 4.878, 23.963], [5.848, 6.962, 15.32], [4.178, 4.924, 20.392], [4.458, 4.878, 22.434], [5.893, 1.378, 23.964], [3.04, 3.124, 21.951], [3.086, 1.38, 23.914], [5.746, 4.543, 13.546], [8.291, 3.132, 21.954], [1.132, 5.965, 13.839], [5.573, 10.13, 22.145], [0.175, 1.296, 17.218], [2.579, 0.255, 14.428], [3.398, 3.654, 12.041], [1.996, 1.384, 20.158], [1.211, 2.192, 12.525], [3.317, 4.843, 18.261], [7.994, 8.608, 16.055], [9.79, 3.597, 18.238], [2.861, 2.777, 14.796], [9.885, 7.174, 12.737], [4.264, 7.48, 16.365], [0.776, 8.675, 14.206], [6.97, 6.963, 10.576], [4.364, 1.276, 16.32], [6.886, 10.424, 18.554], [1.973, 2.684, 17.734], [7.114, 5.157, 15.306], [3.612, 5.732, 13.143], [3.226, 5.798, 15.566], [6.148, 2.672, 13.06], [9.472, 9.918, 18.098]]}, "structure_after_r2SCAN": {"cell_angstrom": [10.5, 10.5, 29.0], "elements": "O O O Si O O Si Si O O O O O O Si O O Si Si O O O Si O O Si Si Si Si O O O Si Si O O O O O O O O O Si O Si O O O O O O Si Si Si O Si O Si O Si O O Si O Si Si O O O O O O O Hf O O O Hf O O O Hf O O O O Hf Hf Hf O Hf Hf Hf O Hf Hf O Hf O Hf Hf O O O Hf Hf O O O O O Hf O O O Hf O O O Hf Hf O Hf O Hf Hf O O O O O O O O O Hf O O O O O O O La O O O La O La O O La Sn O O O O O La La O Sn O", "tags": "001010111011001110000110000011110101011110001100110011000111111100001100212122211211121222112121112111212212211112122212222121111112221122221212111111111111111111111", "positions_angstrom": [[1.993, 1.491, 8.628], [4.124, 2.274, 7.231], [2.926, 7.142, 11.428], [9.264, 4.665, 5.707], [8.675, 8.791, 9.623], [5.684, 2.677, 5.2], [4.861, 8.971, 8.954], [3.476, 1.452, 14.68], [8.236, 0.743, 10.16], [8.797, 4.752, 7.262], [8.289, 6.902, 14.391], [0.537, 5.657, 9.241], [2.145, 7.383, 7.691], [10.11, 0.345, 8.384], [4.373, 3.824, 10.772], [9.382, 5.373, 11.269], [3.602, 3.475, 9.424], [0.971, 0.713, 7.621], [4.201, 2.12, 5.626], [4.209, 0.537, 5.263], [8.827, 8.846, 5.717], [10.133, 8.144, 16.238], [8.727, 10.283, 8.935], [0.707, 1.694, 6.338], [6.186, 9.282, 5.696], [2.077, 8.446, 6.459], [9.853, 7.606, 6.026], [4.667, 9.713, 6.084], [1.972, 9.378, 13.622], [2.235, 9.566, 12.015], [4.624, 1.361, 13.546], [5.623, 2.803, 11.046], [0.854, 7.152, 8.656], [8.464, 1.752, 14.311], [7.365, 2.613, 7.331], [4.949, 5.372, 10.582], [4.688, 10.034, 7.673], [5.265, 7.358, 8.702], [4.809, 4.029, 16.539], [1.024, 8.185, 9.936], [10.11, 0.523, 12.096], [10.065, 7.369, 7.653], [2.804, 2.816, 5.053], [7.881, 3.848, 8.248], [3.468, 9.138, 9.732], [8.597, 0.367, 11.708], [1.689, 9.894, 7.063], [1.978, 3.761, 7.329], [0.654, 3.46, 10.735], [6.724, 4.954, 8.757], [3.549, 8.567, 5.783], [7.71, 10.076, 7.72], [-0.01, 5.194, 18.081], [10.145, 4.547, 10.129], [2.926, 2.761, 8.198], [8.186, 3.61, 5.034], [1.425, 3.113, 5.944], [6.054, 9.449, 9.969], [7.325, 8.626, 10.532], [7.873, 9.335, 11.937], [5.989, 6.149, 9.599], [7.773, 1.386, 12.752], [2.876, 8.283, 14.474], [2.426, 8.486, 10.781], [9.304, 6.249, 5.29], [7.235, 2.443, 5.708], [7.643, 9.903, 6.109], [7.726, 0.898, 5.418], [8.96, 3.59, 9.412], [8.468, 0.499, 15.294], [0.268, 4.088, 5.374], [0.856, 7.983, 5.475], [8.066, 5.148, 23.654], [3.929, 8.487, 19.99], [1.522, 3.396, 23.278], [7.238, 2.795, 14.63], [8.063, 1.649, 23.65], [0.05, 10.397, 21.893], [9.436, 8.646, 22.179], [4.206, 2.804, 19.083], [2.201, 7.651, 17.276], [0.048, 3.398, 21.891], [2.791, 6.814, 19.308], [9.704, 6.618, 18.266], [7.248, 7.728, 17.785], [2.773, 10.404, 21.695], [0.721, 5.288, 16.599], [1.522, 10.397, 23.28], [1.522, 6.895, 23.274], [6.773, 6.896, 23.282], [4.151, 10.649, 18.784], [5.074, 4.655, 18.474], [4.188, 8.648, 22.177], [8.1, 10.286, 19.551], [2.816, 8.648, 23.646], [8.03, 6.943, 19.534], [8.116, 3.571, 19.52], [1.44, 8.368, 19.66], [6.769, 3.396, 23.279], [6.604, 2.995, 18.287], [5.445, 8.844, 18.594], [2.309, 3.429, 19.498], [0.373, 1.647, 23.706], [5.168, 9.139, 16.573], [2.816, 5.146, 23.645], [9.436, 1.647, 22.179], [1.084, 7.062, 15.335], [5.625, 8.65, 23.707], [5.298, 3.395, 21.889], [1.265, 10.321, 17.865], [8.874, 1.673, 19.929], [9.916, 2.439, 14.366], [2.38, 10.241, 19.563], [2.775, 6.898, 21.691], [9.095, 5.183, 20.178], [5.301, 6.898, 21.892], [4.184, 1.646, 22.179], [0.375, 5.149, 23.704], [6.794, 8.69, 20.053], [8.024, 10.397, 21.696], [6.771, 10.397, 23.279], [9.434, 5.147, 22.179], [8.066, 8.647, 23.652], [5.174, 1.564, 17.77], [0.375, 8.644, 23.705], [0.101, 8.634, 18.111], [2.696, 4.156, 16.295], [6.789, 5.324, 19.294], [4.652, 6.887, 18.082], [1.072, 5.148, 19.339], [9.339, 8.654, 19.957], [8.023, 6.897, 21.696], [0.051, 6.896, 21.885], [5.624, 5.146, 23.704], [5.439, 6.871, 14.937], [3.916, 5.199, 20.152], [4.187, 5.146, 22.175], [5.622, 1.646, 23.705], [2.769, 3.392, 21.692], [2.815, 1.648, 23.654], [5.737, 4.577, 13.38], [8.02, 3.4, 21.695], [0.86, 6.018, 13.707], [5.302, 10.398, 21.886], [-0.099, 1.501, 16.974], [2.28, 0.376, 14.249], [3.356, 3.81, 12.017], [1.732, 1.593, 19.926], [1.085, 2.389, 12.541], [3.054, 5.007, 18.042], [7.776, 8.759, 15.791], [9.506, 3.848, 18.0], [2.63, 2.859, 14.65], [9.678, 7.117, 12.556], [4.031, 7.577, 16.146], [0.531, 8.737, 13.893], [6.968, 7.045, 10.625], [4.098, 1.283, 16.139], [6.597, 10.693, 18.277], [1.693, 2.868, 17.547], [6.941, 5.221, 15.204], [3.716, 5.909, 13.086], [2.955, 5.934, 15.393], [5.969, 2.67, 12.979], [9.196, 10.128, 17.859]]}, "run_times": ["melt and quench of 2 cells with the learned potential PET-MAD, 64 runs (165 atoms): 2,073 to 5,273 s each on 4 vCPUs (AMD EPYC, Intel Xeon).", "r²SCAN relaxation, 128 runs (165 atoms): 131 to 2,076 s each on 16 vCPUs (AMD EPYC, Intel Xeon).", "HSE06 single point, 4 runs (165 atoms): 405 to 463 s each on 16 vCPUs (AMD EPYC)."]}